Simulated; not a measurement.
{"formula": "Bi4O5F2", "space_group": "P-1", "property": "refractive index and optical absorption", "method": {"name": "r²SCAN with spin–orbit coupling, by independent particles, with the shift that would give HSE06's gap without the coupling, and without excitons, local fields or phonons", "program": "dft", "known_error": "In our tests it missed 15 measured gaps of compounds of Tl, Pb or Bi by 0.4 eV on average, mostly too low, and eight refractive indices were 4% too high."}, "notes": ["Each transition is smeared by 0.1 eV, which limits how well an onset is placed.", "The remaining notes are on the crystal's structure and ground state.", "With spin–orbit coupling a gap in r²SCAN is usually too narrow, so it needn't be nearer the real one than the gap without."], "caution": "The crystal's structure or ground state is in some doubt; see the notes after the results.", "structure": {"cell": {"a": 5.459, "b": 5.768, "c": 7.121, "alpha": 109.94, "beta": 104.94, "gamma": 100.95}, "sites": [["Bi", "2i", 0.0893, 0.8445, 0.2367], ["Bi", "2i", 0.4618, 0.5796, 0.7796], ["O", "1a", 0, 0, 0], ["O", "2i", 0.2386, 0.191, 0.6328], ["O", "2i", 0.2495, 0.5142, 0.0063], ["F", "2i", 0.2629, 0.5419, 0.4017]], "relaxed_in": "r²SCAN", "starting_structure": "a calculated one from the Alexandria database"}, "values": {"refractive_index_at_long_wavelengths": 2.2, "electronic_permittivity": 4.84, "refractive_index_at_589_nm": 2.31, "refractive_index_at_589_nm_by_polarisation": {"at 32° from a": 2.19, "at 56° from b": 2.32, "at 17° from c": 2.42}, "birefringence_at_long_wavelengths": 0.204, "birefringence_at_589_nm": 0.234, "abbe_number": 13, "onset_of_direct_absorption_at_1_per_μm_eV": 3.32, "onset_above_band_gap_eV": 0.25, "onset_of_direct_absorption_at_10_per_μm_eV": 3.58, "direct_absorption_at_589_nm_per_μm": 0, "efficiency_of_an_ideal_solar_cell_0.5_μm_thick_by_direct_absorption_percent": 2.0}, "ground_state": {"method": "r²SCAN", "program": "dft", "energy_above_hull_meV_per_atom": 95, "magnetic_order": "none"}, "notes_on_the_results": {"notes": ["Every transition is moved up by 0.65 eV, which without the coupling would make the least direct gap 3.80 eV, as in HSE06. The coupling narrows r²SCAN's least direct gap by 0.48 eV, to 2.67 eV, which the shift makes 3.32 eV. It narrows r²SCAN's band gap by 0.44 eV, and the same change turns the 3.50 eV in HSE06 into 3.07 eV.", "The polarisations' onsets lie close together: their spread, from where one reaches 1 per μm to where all do, is 0.07 eV.", "Up to 10 eV, the mean ε₂, smoothed by 0.1 eV, has peaks of 2.9 at 3.9 eV and 5.8 at 5.9 eV.", "Sunlight (AM1.5G) offers 1.5 mA/cm² above the band gap of 3.07 eV, of which a film 500 nm thick on a mirror, with no reflection at its front, absorbs 0.8 by direct transitions. With only the radiative loss of a perfect absorber with that gap, a film's efficiency would be 2.0%.", "Without the coupling, by the same functional and shift, absorption would reach 1 per μm at 3.80 eV, which is 0.30 eV above its band gap of 3.50 eV; the spread between polarisations would be 0.26 eV; the index at 589 nm would be 2.23; the Abbe number would be 18.8; a film's efficiency would be 0.2%.", "The remaining notes are on the crystal's structure and ground state.", "Another structure of this formula, one from the Materials Project in space group P2_1, lies 73 meV per atom below the crystal.", "Without spin–orbit coupling, a wide gap in r²SCAN of an oxide of Bi is typically within about 10% of the measured edge of absorption."]}, "run_times": {"this_property": ["r²SCAN single point (11 atoms, 48 k-points): 8 s on 4 vCPUs (Intel Xeon).", "r²SCAN single point (11 atoms, 210 k-points): 11 s on 16 vCPUs (Intel Xeon).", "HSE06 single point with band energies (11 atoms, 48 k-points, bands at 5 k-points): 19 s on 16 vCPUs (Intel Xeon).", "r²SCAN+SOC single point with band energies (11 atoms, 48 k-points, with a search for the band edges over many further k-points): 26 s on 16 vCPUs (Intel Xeon).", "r²SCAN+SOC single point with independent-particle optics (11 atoms, 175 k-points, 1,400-point k-mesh for the optics, 184 bands): 16 min on 16 vCPUs (Intel Xeon).", "r²SCAN single point with independent-particle optics (11 atoms, 175 k-points, 1,400-point k-mesh for the optics, 92 bands): 73 s on 16 vCPUs (Intel Xeon).", "r²SCAN single point with independent-particle optics (11 atoms, 100 k-points, 92 bands, k·p interpolation between the k-points): 91 s on 4 vCPUs (Intel Xeon).", "Together these used 4.9 vCPU-hours."]}}